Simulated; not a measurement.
{"formula": "ZrIrSn", "space_group": "F-43m", "property": "orbital make-up of the electronic states", "method": {"name": "r²SCAN, with Löwdin's projections of the states", "program": "our DFT code", "known_error": "In our tests on 61 crystals, our DFT code and VASP agreed within 0.05 eV on a centre and 1 point on a share nine times in ten, but another choice of orbitals often changes a share by 10 to 60% of itself, and typically moves a centre by 0.1 eV, or by 0.3 for an early metal's d and 0.7 for a metal's p."}, "notes": ["Our DFT code projects the states on free atoms' orbitals, made orthogonal by Löwdin's method, and our own script averages over energy, so counts and shares are approximate.", "A shell's centre is the mean energy of the middle 80% of its filled states, over all its element's atoms, and its marks are the means around their 10% and 90% points. Its count includes its share of the bonds, so a formally empty shell has one too.", "Energies are from the Fermi level, and states are counted down to −12 eV, or −17 for Zr 4d, Sn 5s and Sn 5p. A shell may have gaps between its marks, so its centre is a mean and needn't be a level. Weight in a distant band can pull a mark far out, and the centre too.", "Densities of states are of both spins, and are converged to about 5%, except beside narrow peaks and in dips. Those at the Fermi level are averaged over about 0.1 eV, so beside a steep edge they take in its tail.", "The rest of the states lies in shells that aren't named, such as most elements' outer s, or in no orbital, as between the atoms. Most metals' empty p shells aren't projected on, so their neighbours' counts and shares take in part of that weight.", "These states are calculated without spin–orbit coupling, which would split Ir 5d and Sn 5p."], "structure": {"cell": {"a": 6.363}, "sites": [["Zr", "4a", 0, 0, 0], ["Ir", "4c", 0.25, 0.25, 0.25], ["Sn", "4b", 0.5, 0.5, 0.5]], "relaxed_in": "r²SCAN", "starting_structure": "a calculated one from the Open Quantum Materials Database"}, "values": {"filled_shells": {"Zr 4d": {"electrons_per_atom": 2.8, "centre_eV": -2.03, "lower_mark_eV": -5.2, "upper_mark_eV": -0.1}, "Ir 5d": {"electrons_per_atom": 8.1, "centre_eV": -2.56, "lower_mark_eV": -3.9, "upper_mark_eV": -1.3}, "Sn 5s": {"electrons_per_atom": 1.4, "centre_eV": -7.54, "lower_mark_eV": -8.7, "upper_mark_eV": -2.8}, "Sn 5p": {"electrons_per_atom": 2.9, "centre_eV": -2.6, "lower_mark_eV": -4.7, "upper_mark_eV": -0.2}}, "states_at_the_fermi_level_per_eV_per_atom": 1.59, "mean_states_per_eV_per_atom_in_ranges_from_the_fermi_level": {"−1.5 to 0 eV": 0.73, "−0.3 to 0 eV": 1.69, "0 to 0.3 eV": 1.07, "0 to 1.5 eV": 0.22}, "shares_at_the_fermi_level_percent": {"Zr 4d": 46, "Sn 5p": 29, "Ir 5d": 19, "the rest": 6}, "states_at_the_fermi_level_per_eV_per_atom_of_its_element": {"Zr 4d": 2.18, "Ir 5d": 0.91, "Sn 5s": 0.02, "Sn 5p": 1.37}}, "ground_state": {"method": "r²SCAN", "program": "our DFT code", "energy_above_hull_meV_per_atom": 14, "magnetic_order": "none"}, "notes_on_the_results": {"notes": ["Within 1.5 eV of the Fermi level the density of states, per eV and atom and averaged over about 0.1 eV, is highest (1.88) at −0.10 eV. It stays above half of that from −0.38 to +0.18 eV. Within 1.5 eV of the Fermi level it is lowest (0.000) at +1.15 eV.", "The remaining notes are on the crystal's structure and ground state.", "The crystal lies 14 meV per atom above another structure of this formula, one from the Materials Project in space group P-62c."]}, "run_times": {"this_property": ["Our DFT code, r²SCAN single point with density of states (3 atoms, 10×10×10 k-mesh, 18×18×18 k-mesh for the density of states): 22 s on 4 vCPUs (Intel Xeon)."]}}